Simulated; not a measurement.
{"formula": "KMgF3", "space_group": "Pm-3m", "property": "the electronic and static permittivities, Born charges and optical vibrations at Γ", "method": {"name": "the dielectric response, starting from the crystal as relaxed in HSE06+D3", "program": "our DFT code", "run_in": "HSE06+D3", "as_run": ["Our DFT code calculated the response to a field and the vibrations at Γ by perturbation theory in HSE06+D3, for the relaxed crystal."], "by_quantity": ["birefringence: HSE06+D3, of the electrons alone, at long wavelengths; in size", "refractive index: HSE06+D3, of the electrons alone, at long wavelengths"], "in_general": "Perturbation theory gives the electronic permittivity and, except in most magnets, the Born charges. Where it can't take the ground state's functional, another stands in. Harmonic vibrations give the ions' part. Against measurements, r²SCAN's electronic permittivity was typically 5% off (HSE06's 2%), at worst 31% high or 66% low, and the top frequency 3%. Across 120 crystals, r²SCAN's static permittivity was typically 4% off below 20, and 21% above. Our DFT code gives the electrons' response and force constants. A repeat uses VASP. Our own scripts take slopes where runs give only forces or Berry phases, impose symmetry and sum rules, find the modes, and apply Gonze and Lee's formulas."}, "notes": ["Our DFT code calculated the response to a field and the vibrations at Γ by perturbation theory in HSE06+D3, for the relaxed crystal."], "values": {"electronic_permittivity": 2.0, "static_permittivity": 6.1, "refractive_index": 1.414, "birefringence": 0, "lowest_optical_vibration_at_Γ_in_cm⁻¹": 162, "highest_vibration_at_Γ_without_the_longitudinal_shift_in_cm⁻¹": 483, "highest_vibration_at_Γ_with_the_longitudinal_shift_in_cm⁻¹": 576}, "structure": {"cell": {"a": 3.959}, "sites": [["K", "1a", 0, 0, 0], ["Mg", "1b", 0.5, 0.5, 0.5], ["F", "3c", 0, 0.5, 0.5]], "relaxed_in": "HSE06+D3", "starting_structure": "a measured one from the Crystallography Open Database"}, "notes_on_the_results": {"notes": ["Electronic permittivity ε∞, with the ions held: 2.00. Well below the gap and above the vibrations, the mean gives a refractive index of 1.414.", "Born charges in e, as means over directions: K +1.18, Mg +2.02, F −1.07.", "Static permittivity, with the ions free and the cell held: 6.10. Of the 4.10 that the ions add to the mean, 2.21 comes from the vibration at 162 cm⁻¹ (kinetic energy 67% K and 27% F), 1.32 from that at 297 cm⁻¹ (56% F and 44% Mg) and 0.56 from that at 483 cm⁻¹ (70% F and 30% Mg). The polar vibrations' mean frequency, weighted by what each adds and taken over inverse squares, is 201 cm⁻¹.", "Optical vibrations at Γ, without the longitudinal shift, in cm⁻¹: 162* (×3), 197 (×3), 297* (×3), 483* (×3). Those marked * are infrared-active. The lowest one's kinetic energy is 67% K and 27% F, and the highest one's 70% F and 30% Mg. With the field that a long polar wave brings, the highest frequency in any direction is 576 cm⁻¹, and that vibration's kinetic energy is 52% F and 47% Mg."]}, "run_times": {"this_calculation": ["Our DFT code, HSE06+D3 DFPT Γ-point phonons with their ground state (5 atoms, 128 k-points): 94 s on 16 vCPUs (AMD EPYC).", "Our DFT code, HSE06 single point (5 atoms, 54 k-points): 2 s on 16 vCPUs (AMD EPYC).", "Our DFT code, HSE06 DFPT permittivity and Born charges with their ground state (5 atoms, 54 k-points): 19 s on 16 vCPUs (AMD EPYC).", "Together these used 31 vCPU-minutes."]}}